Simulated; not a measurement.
{"fragment": "Cl", "formula": "Cl", "covered_by": "Cl*, 14 in the cell, or 9.1 a nm²", "face": "NbSi₂(10-12)", "about": "Part of a network of reactions for the thermal atomic layer deposition of NbSi2 on itself. The slab was cut from the crystal at rev-vdW-DF2's lattice (a = 4.810, c = 6.607 Å), and is 7.6 Å thick, with its lowest 52% of atoms held and Si outermost. In rev-vdW-DF2 it had the lowest surface energy, by only 1 to 3%, of 24 endings of 6 low-index faces that aren't polar, each in its smallest cell, at chemical potentials midway between those of the film's equilibria with its two neighbouring solids. In rev-vdW-DF2's tests of this slab with Cl, CO and an adatom, a finer k-mesh than the energies' moved an energy of adsorption by up to 0.006 eV (0.5%), a wider cell (where the site was the same) by 0.01 eV (1.0%), and more held layers by 0.03 eV (2.5%), where the percentages are of those energies' mean size.", "method": "Plane-wave PAW DFT in our DFT code. rev-vdW-DF2 made the structures and vibrations, from starts that learned potentials proposed, and r²SCAN+rVV10, optB88-vdW and RPBE are single points on those structures. optB88-vdW is close kin to rev-vdW-DF2, so their agreement shows little. RPBE has no dispersion, so it binds large fragments too weakly, to the slab and to each other. A star marks what is adsorbed. Energies are electronic, with no zero-point energy unless they say so. PET-MAD ran with D3 dispersion. The slab is Nb27Si60, with its lowest 45 atoms held, in a cell of 1.53 nm² by 22.5 Å, with a dipole correction. Its k-mesh is 2×2 shifted for structures and 3×3 shifted for energies, which are extrapolated from a Gaussian smearing of 0.2 eV. Each energy had a search for lower electronic states. rev-vdW-DF2's also tested for a magnet, and the other methods have spin only where it found one. In a bond or a structure the slab's atoms are marked (s) and the layer's (l), and z is from the slab's highest atom under the layer alone. Atoms count as bonded within 1.22 times the sum of their covalent radii plus 0.1 Å, and hollows of different stacking aren't told apart. Wavenumbers are with the slab held still, so by the reduced mass the stretch of a bond to one of its atoms is too low, by up to about half where that atom is much the lighter. The layer is held still too, so the stretch of a heavy atom's bond to one of its light atoms can be several times too low. The layer's copies are spectators, and whatever the equation names is added to them. Every structure has that same count, which stay whole on the slab but are arranged anew, and its energy is taken against the layer alone, as its own search arranged it, which needn't be the lowest way. What is added can squeeze the spectators into the rest of a small cell, which can cost more than on a wide face at this coverage. Only a metal atom that is added, bare or in a complex, may bond to spectators, and not if one of its ligands is their like. Any other bond to one counts as another species, and so as another step. Whether such a layer would form, or last at a process's temperature, isn't tested here.", "the_layer_alone_in_rev-vdW-DF2": {"copies_by_their_bonds": {"Cl to 1 Nb and 1 Si": 9, "Cl to 1 Si": 4, "Cl to 2 Nb": 1}, "it_rebuilds_the_face": "It moves atoms of the slab by up to about 1.6 Å."}, "known_errors": ["Against 9 binding energies of H, O and small molecules on Ru, Rh and Ir, derived from measurements, the mean absolute error was 0.33 eV (29% of the mean size) in rev-vdW-DF2, 0.49 (43%) in r²SCAN+rVV10, 0.33 (29%) in optB88-vdW and 0.29 (25%) in RPBE. In rev-vdW-DF2, all of them were too strong. RPBE's error is mostly that of NH₃ and two alkanes, which it binds too weakly or not at all. In rev-vdW-DF2, 7 differences between them of over 0.2 eV (0.61 on average) were 25% off, and 100% had the right sign. So rev-vdW-DF2 missed our pass mark (0.2 eV and 25%, with differences under 50% off and 85% right in sign). Trends between faces are barely tested. No measured case had a halogen, a precursor or a large ligand, or was on Mo or a compound.", "That check is of clean faces. Among spectators only two values were checked, water's binding among O on Ru and CO's barrier to burning among O on Rh (with 0.44 of a layer, against the measured 0.5), and the mean absolute error was 0.18 eV (20% of the mean size) in rev-vdW-DF2, 0.33 (37%) in r²SCAN+rVV10, 0.18 (21%) in optB88-vdW and 0.27 (30%) in RPBE. These are too few for a pass.", "A lower arrangement may exist. A fragment that is no step's reactant has seldom had such a start.", "Of 161 random states and tops on covered faces, a search twice as long from another seed found one lower by over 0.1 eV for 29 (18%), by 1.12 eV at most, and only a higher one for 25. It found one for 1 of the 2 that had none.", "In 14 random cases with no spin in the narrower cells, VASP's r²SCAN+rVV10 gave the saddles' heights over their two ends within 0.008 eV of this program's on average (1.0% of their mean size), and 0.04 eV at worst."], "search": "The learned potential PET-MAD relaxed 118 starts, and then 64 changes to the lowest. Some were set aside, as one of the slab's atoms left its site (3 starts). Another learned potential relaxed the lowest again. DFT relaxed 5 of the proposed structures.", "reaction": "Cl(g) → Cl*", "its_energy_eV": {"covered": {"rev-vdW-DF2": -3.34, "r²SCAN+rVV10": -3.53, "optB88-vdW": -3.47, "RPBE": -3.01, "range": "0.52 eV, 16% of their mean size (0.19 eV without RPBE)", "signs": "agree"}, "clean": {"rev-vdW-DF2": -3.73, "r²SCAN+rVV10": -3.81, "optB88-vdW": -3.67, "RPBE": -3.22}}, "rise_from_the_clean_face_eV": {"rev-vdW-DF2": 0.39, "r²SCAN+rVV10": 0.28, "optB88-vdW": 0.21, "RPBE": 0.21, "range": "0.18 eV, 66% of their mean size (0.18 eV without RPBE)", "signs": "agree"}, "in_rev-vdW-DF2": {"bonded": "Cl to 1 Si", "bonded_on_the_clean_face": "Cl to 1 Nb and 1 Si", "bonds_to_the_slab_Å": {"Cl1–Si(s)": [2.06]}, "bader_charge_e": -0.71, "work_function_eV": {"the_layer_alone": 5.21, "with_it": 5.19}, "to_the_nearest_spectators_Å": ["Cl1–Cl(l) 3.28", "Cl1–Cl(l) 3.35", "Cl1–Cl(l) 3.36"], "structure_Å": "Cl1 0.00 0.00 2.29; Si(s) -1.50 0.82 1.14; Cl(l) -3.23 0.52 2.21; Cl(l) 1.50 1.80 -0.12; Cl(l) -1.17 2.91 1.10"}, "notes_on_the_results": {"doubts": ["Cl*, with the layer, moves an atom of the slab by about 2.04 Å, so it doesn't simply lie on the face as that was cut."]}, "run_times": ["a search for a fragment's layers with the learned potential PET-MAD (107 atoms): 3,596 s on 16 vCPUs (AMD EPYC).", "anneals by molecular dynamics, and relaxations with a learned potential, and not DFT (101 atoms): 86 s on one shared H100.", "relaxations with a learned potential, and not DFT, 2 runs (101 to 102 atoms): 1 s each on one shared H100.", "rev-vdW-DF2 relaxation of a slab in our DFT code, 10 runs (101 to 102 atoms): 49 to 130 s each on 16 vCPUs (AMD EPYC, Intel Xeon).", "rev-vdW-DF2 single point on a slab in our DFT code, with a search for lower electronic states, 3 runs (101 to 102 atoms): 61 to 299 s each on 16 vCPUs (AMD EPYC, Intel Xeon).", "a search for a fragment's poses with the learned potential PET-MAD (88 atoms): 86 s on 16 vCPUs (AMD EPYC).", "a search for a fragment's poses among spectators with the learned potential PET-MAD (102 atoms): 799 s on 16 vCPUs (AMD EPYC).", "r²SCAN+rVV10 single point on a slab in our DFT code, with a search for lower electronic states, 2 runs (101 to 102 atoms): 160 to 169 s each on 16 vCPUs (AMD EPYC).", "optB88-vdW single point on a slab in our DFT code, with a search for lower electronic states, 2 runs (101 to 102 atoms): 55 to 114 s each on 16 vCPUs (AMD EPYC, Intel Xeon).", "RPBE single point on a slab in our DFT code, with a search for lower electronic states, 2 runs (101 to 102 atoms): 40 to 56 s each on 16 vCPUs (AMD EPYC).", "rev-vdW-DF2 force constants of an adsorbate by finite differences in our DFT code (102 atoms): 345 s on 16 vCPUs (Intel Xeon)."]}